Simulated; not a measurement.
{"formula": "Ca2MnTcN4", "space_group": "Pmmn", "property": "band gap", "method": {"name": "HSE06, without phonons or spin–orbit coupling", "program": "dft", "known_error": "In our tests on 44 magnetic insulators of 3d metals, HSE06 missed the measured gap, mostly an edge of absorption, by 0.7 eV on average, and was usually too wide."}, "notes": ["HSE06's band edges were sought on its k-mesh, at points where the ground state's bands lie at or near their edges, and where its own levels pointed to a narrower gap. So a place that symmetry doesn't fix is usually taken from those bands, and is only rough.", "Coordinates of k are in the reciprocal axes of the conventional cell.", "The remaining notes are on the crystal's structure and ground state.", "r²SCAN can choose the wrong magnetic order, or give one to a crystal that really has none."], "caution": "Some of these results are doubtful; see the notes after them.", "values": {"band_gap_eV": 0.93, "gap_type": "indirect", "valence_top_at": "zone-boundary point k = (0.5, 0, 0.5)", "conduction_bottom_at": "near k = (0.31, 0.5, 0)", "least_direct_gap_eV": 1.21, "least_direct_gap_at": "zone-boundary point k = (0.5, 0.5, 0)"}, "structure": {"origin_choice": 2, "cell": {"a": 5.629, "b": 6.861, "c": 5.809}, "sites": [["Ca", "4e", 0.25, 0.4977, 0.2195], ["Mn", "2a", 0.25, 0.25, 0.7709], ["Tc", "2b", 0.25, 0.75, 0.7764], ["N", "4e", 0.25, -0.0175, 0.6274], ["N", "4f", -0.0047, 0.25, 1.0022]], "relaxed_in": "r²SCAN", "starting_structure": "a calculated one from the Alexandria database"}, "ground_state": {"method": "r²SCAN", "program": "dft", "energy_above_hull_meV_per_atom": 29, "band_gap_eV": 0.15, "magnetic_order": "antiferromagnetic"}, "notes_on_the_results": {"notes": ["HSE06 can hold up moments and open a false gap in a compound of a 4d or 5d metal that is really a metal, as many ruthenates and molybdates are.", "The remaining notes are on the crystal's structure and ground state.", "Calculated moments can open a gap as narrow as this crystal's in one that is really a metal, as r²SCAN's do in TaSe₂, though a real gap may also be wider."]}, "run_times": {"this_property": ["HSE06 single point with band energies, 2 runs (16 atoms, 36 k-points, bands at 13 k-points, spin-polarised): 77 to 99 s each on 16 vCPUs (Intel Xeon).", "PBEsol+U single point, 2 runs (16 atoms, 3×3×3 k-mesh, spin-polarised): 19 to 21 s each on 4 vCPUs (Intel Xeon).", "PBEsol+U search for the lowest filling of the orbitals (16 atoms, 3×3×3 k-mesh, spin-polarised, light settings): 17 s on 4 vCPUs (Intel Xeon).", "Together these used 51 vCPU-minutes."]}}